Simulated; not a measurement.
{"formula": "C22H30MgN4O12", "space_group": "P-1", "property": "electric field gradients and quadrupole couplings", "method": {"name": "r²SCAN+rVV10", "program": "dft", "known_error": "In our tests on 74 crystals, 83 quadrupole couplings of various elements lay typically 10% from the measured ones, and within 25% four times in five, though small ones can be far off."}, "notes": ["The gradients are for atoms at rest. Vzz is the tensor's principal value of largest size. A coupling is the size of eQVzz/h, for the isotope's tabulated quadrupole moment Q (Stone, IAEA, INDC(NDS)-0833, 2021). A site's number counts its element's sites in the structure's order.", "Our tests had no ²H, and no ¹⁴N in a molecule. Where water or a CH₃, NH₃ or NH₄ group turns, a measured coupling is an average, and can be far smaller.", "The remaining notes are on the crystal's structure and ground state.", "In a crystal of molecules, the gap in r²SCAN+rVV10 was typically 35 to 45% narrower than by G₀W₀ in our tests."], "values": {"sites": {"N1": {"Vzz_1e21_V_per_m2": -7.07, "asymmetry": 0.48, "Vzz_axis": "at 89° to the line to its nearest atom, an H", "isotope": "14N", "quadrupole_coupling_size_MHz": 3.49, "highest_NQR_line_MHz": 3.04}, "N2": {"Vzz_1e21_V_per_m2": -6.81, "asymmetry": 0.43, "Vzz_axis": "at 86° to the line to its nearest atom, an H", "isotope": "14N", "quadrupole_coupling_size_MHz": 3.36, "highest_NQR_line_MHz": 2.89}, "H1": {"Vzz_1e21_V_per_m2": 2.77, "asymmetry": 0.02, "isotope": "2H", "quadrupole_coupling_size_MHz": 0.191, "highest_NQR_line_MHz": 0.145}, "H2": {"Vzz_1e21_V_per_m2": 3.54, "asymmetry": 0.13, "isotope": "2H", "quadrupole_coupling_size_MHz": 0.245, "highest_NQR_line_MHz": 0.191}, "H3": {"Vzz_1e21_V_per_m2": 2.85, "asymmetry": 0.04, "isotope": "2H", "quadrupole_coupling_size_MHz": 0.197, "highest_NQR_line_MHz": 0.15}, "H4": {"Vzz_1e21_V_per_m2": 2.76, "asymmetry": 0.06, "isotope": "2H", "quadrupole_coupling_size_MHz": 0.191, "highest_NQR_line_MHz": 0.146}, "H5": {"Vzz_1e21_V_per_m2": 2.65, "asymmetry": 0.03, "isotope": "2H", "quadrupole_coupling_size_MHz": 0.183, "highest_NQR_line_MHz": 0.138}, "H6": {"Vzz_1e21_V_per_m2": 2.84, "asymmetry": 0.03, "isotope": "2H", "quadrupole_coupling_size_MHz": 0.196, "highest_NQR_line_MHz": 0.148}, "H7": {"Vzz_1e21_V_per_m2": 3.35, "asymmetry": 0.14, "isotope": "2H", "quadrupole_coupling_size_MHz": 0.232, "highest_NQR_line_MHz": 0.182}, "H8": {"Vzz_1e21_V_per_m2": 2.81, "asymmetry": 0.04, "isotope": "2H", "quadrupole_coupling_size_MHz": 0.194, "highest_NQR_line_MHz": 0.147}, "H9": {"Vzz_1e21_V_per_m2": 2.85, "asymmetry": 0.07, "isotope": "2H", "quadrupole_coupling_size_MHz": 0.197, "highest_NQR_line_MHz": 0.152}, "H10": {"Vzz_1e21_V_per_m2": 3.66, "asymmetry": 0.13, "isotope": "2H", "quadrupole_coupling_size_MHz": 0.253, "highest_NQR_line_MHz": 0.198}, "H11": {"Vzz_1e21_V_per_m2": 3.09, "asymmetry": 0.16, "isotope": "2H", "quadrupole_coupling_size_MHz": 0.213, "highest_NQR_line_MHz": 0.168}, "H12": {"Vzz_1e21_V_per_m2": 2.78, "asymmetry": 0.21, "isotope": "2H", "quadrupole_coupling_size_MHz": 0.192, "highest_NQR_line_MHz": 0.154}, "H13": {"Vzz_1e21_V_per_m2": 3.24, "asymmetry": 0.17, "isotope": "2H", "quadrupole_coupling_size_MHz": 0.224, "highest_NQR_line_MHz": 0.178}, "H14": {"Vzz_1e21_V_per_m2": 2.91, "asymmetry": 0.07, "isotope": "2H", "quadrupole_coupling_size_MHz": 0.201, "highest_NQR_line_MHz": 0.154}, "H15": {"Vzz_1e21_V_per_m2": 2.84, "asymmetry": 0.05, "isotope": "2H", "quadrupole_coupling_size_MHz": 0.196, "highest_NQR_line_MHz": 0.15}, "Mg": {"Vzz_1e21_V_per_m2": 0.74, "asymmetry": 0.52, "isotope": "25Mg", "quadrupole_coupling_size_MHz": 3.55, "highest_NQR_line_MHz": 1.02}, "C1": {"Vzz_1e21_V_per_m2": 1.06, "asymmetry": 0.28}, "C2": {"Vzz_1e21_V_per_m2": 0.89, "asymmetry": 0.34}, "C3": {"Vzz_1e21_V_per_m2": 3.78, "asymmetry": 0.58}, "C4": {"Vzz_1e21_V_per_m2": 3.72, "asymmetry": 0.52}, "C5": {"Vzz_1e21_V_per_m2": 2.35, "asymmetry": 0.31}, "C6": {"Vzz_1e21_V_per_m2": -2.6, "asymmetry": 0.07}, "C7": {"Vzz_1e21_V_per_m2": -2.74, "asymmetry": 0.04}, "C8": {"Vzz_1e21_V_per_m2": 3.25, "asymmetry": 0.03}, "C9": {"Vzz_1e21_V_per_m2": 2.73, "asymmetry": 0.33}, "C10": {"Vzz_1e21_V_per_m2": 3.78, "asymmetry": 0.21}, "C11": {"Vzz_1e21_V_per_m2": 1.5, "asymmetry": 0.2}, "O1": {"Vzz_1e21_V_per_m2": -13.7, "asymmetry": 0.78, "isotope": "17O", "quadrupole_coupling_size_MHz": 8.5, "highest_NQR_line_MHz": 2.33}, "O2": {"Vzz_1e21_V_per_m2": -15.0, "asymmetry": 0.42, "isotope": "17O", "quadrupole_coupling_size_MHz": 9.3, "highest_NQR_line_MHz": 2.7}, "O3": {"Vzz_1e21_V_per_m2": -14.3, "asymmetry": 0.39, "isotope": "17O", "quadrupole_coupling_size_MHz": 8.82, "highest_NQR_line_MHz": 2.57}, "O4": {"Vzz_1e21_V_per_m2": -13.5, "asymmetry": 0.77, "isotope": "17O", "quadrupole_coupling_size_MHz": 8.38, "highest_NQR_line_MHz": 2.3}, "O5": {"Vzz_1e21_V_per_m2": -12.4, "asymmetry": 0.53, "isotope": "17O", "quadrupole_coupling_size_MHz": 7.66, "highest_NQR_line_MHz": 2.19}, "O6": {"Vzz_1e21_V_per_m2": -12.7, "asymmetry": 0.62, "isotope": "17O", "quadrupole_coupling_size_MHz": 7.86, "highest_NQR_line_MHz": 2.22}}}, "structure": {"cell": {"a": 7.414, "b": 8.182, "c": 10.909, "alpha": 73.21, "beta": 76.49, "gamma": 81.15}, "sites": [["N", "2i", 0.3058, 0.5014, 0.4701], ["N", "2i", 0.3212, 0.5433, 0.9516], ["H", "2i", -0.0111, 0.7287, 0.5852], ["H", "2i", 0.0035, 0.1512, 0.7472], ["H", "2i", 0.0649, 0.485, 0.8374], ["H", "2i", 0.1358, 0.3629, 0.1606], ["H", "2i", 0.123, 0.5423, 0.2255], ["H", "2i", 0.1577, 0.876, 0.5146], ["H", "2i", 0.2057, 0.161, 0.7664], ["H", "2i", 0.2077, 0.6839, 0.6337], ["H", "2i", 0.292, 0.1733, 0.5138], ["H", "2i", 0.3255, 0.9197, 0.0827], ["H", "2i", 0.335, 0.1021, 0.9851], ["H", "2i", 0.3215, 0.4431, 0.5645], ["H", "2i", 0.36, 0.4162, 0.9841], ["H", "2i", 0.3864, 0.8749, 0.8584], ["H", "2i", 0.4371, -0.0065, 0.3599], ["Mg", "1a", 0, 0, 0], ["C", "2i", 0.0863, 0.4979, 0.1498], ["C", "2i", 0.1384, 0.7398, 0.5515], ["C", "2i", 0.168, 0.6119, 0.0207], ["C", "2i", 0.2088, 0.6568, 0.4411], ["C", "2i", 0.3713, 0.2296, 0.4174], ["C", "2i", 0.3903, 0.4052, 0.3797], ["C", "2i", 0.4247, 0.6227, 0.8285], ["C", "2i", 0.4524, 0.1298, 0.3319], ["C", "2i", 0.4476, 0.7974, 0.7916], ["C", "2i", 0.4594, 0.3362, 0.7821], ["C", "2i", 0.5046, 0.5194, 0.7429], ["O", "2i", 0.0957, 0.0962, 0.8009], ["O", "2i", 0.099, 0.7592, 0.9796], ["O", "2i", 0.1774, 0.7263, 0.3304], ["O", "2i", 0.2477, 0.0202, 0.0446], ["O", "2i", 0.3903, 0.2878, 0.7054], ["O", "2i", 0.4822, 0.2465, 0.8943]], "relaxed_in": "r²SCAN+rVV10", "starting_structure": "a measured one from the Crystallography Open Database"}, "ground_state": {"method": "r²SCAN+rVV10", "program": "dft", "energy_above_hull_meV_per_atom": 122, "magnetic_order": "none"}, "notes_on_the_results": {"notes": ["By Löwdin's projections, N1's p orbital along the axis of Vzz holds 1.59 electrons, and the two across it 1.24 each on average; N2's p orbital along the axis of Vzz holds 1.58 electrons, and the two across it 1.24 each on average. These counts move charge from anions to cations, so they compare only between sites with like neighbours, and to about 0.03 electron. In our tests such counts followed large changes of a gradient, but not always those of about 10%."]}, "run_times": {"this_property": ["r²SCAN+rVV10 single point with electric field gradients (69 atoms, 75 k-points): 35 s on 16 vCPUs (Intel Xeon).", "r²SCAN+rVV10 single point (69 atoms, 75 k-points): 92 s on 16 vCPUs (Intel Xeon).", "Together these used 34 vCPU-minutes."]}}